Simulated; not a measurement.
{"title": "A matched pair for the selective deposition of HfO₂: Hf(NEtMe)₄, with no inhibitor, on oxidised W and on SiO₂", "precursor": "Hf(NEtMe)₄ [tetrakis(ethylmethylamido)hafnium]", "series": ["Selective deposition: Hf(NEtMe)₄ [tetrakis(ethylmethylamido)hafnium], with no inhibitor, on two surfaces. The first is each member in turn, and the second is amorphous SiO₂ with 4.1 OH per nm²", "Selective deposition: each precursor, with no inhibitor, on two surfaces. The first is amorphous WO₃ with 4.1 OH per nm² (a model of tungsten's native oxide), and the second is amorphous SiO₂ with 4.1 OH per nm²"], "method": "Plane-wave PAW DFT, on periodic slabs. Learned potentials quenched any glass and proposed the poses and paths, and r²SCAN+rVV10 refined the lowest, so it gives the structures, bond lengths and charges. The other functionals' energies are single points on those structures, with hybrids only where the slab has a gap. A lower pose or path may exist, and only a few sorts of first reaction were searched.", "known_errors": "Such calculations failed our test of whether they predict a measured selectivity. A kinetic rule, which we fixed beforehand, turned their energies into a call of growth on one surface, on the other, or with no selectivity. It was right for 22 of 50 published cases (44%), where always saying “no selectivity” is right for 25. Of the 25 selective cases it got 6 and had 3 backwards, and it called 9 of the other 25 selective. Where all the functionals agreed it was right for 19 of 38. On 24 further cases it got 11, as does that same guess. This tests the slabs, the energies and that rule together, and says nothing of any one energy's accuracy. The simpler comparisons of rates that are given here weren't tested themselves, and neither they nor the methods' agreement should be read as a forecast of whether or where a film grows. Each surface is one small, ideal patch, which is taken to stay as it is. A rate is that of the most reactive site that was found, however scarce, so a face with few such sites can seem as reactive as one with many. Steps, grain boundaries, dirt, later reactions, the precursor's decomposition in the gas and the growth of nuclei are left out, so a ratio of first steps' rates isn't a film's selectivity. This method's transition states missed our check against measurements: r²SCAN+rVV10 put 18 of 19, mostly of small molecules on silicon and metals, lower against the gas than experiments do, and was off by 0.38 eV on average (76% of their mean size, or 3.7 decades in a rate at 250 °C), and rev-vdW-DF2 by 0.30 eV (59%). A second check judged r²SCAN+rVV10's mean errors by pass marks that we fixed beforehand. Its measurements are mostly of small molecules, and its desorptions mostly of weakly bound ones, near 200 K. The 55 free-energy barriers to desorption from metals were 22% off, mostly too high, which passes, but is no better than guessing one value for all (rev-vdW-DF2 was 30% off, mostly too low, and misses). Without Au and Ag r²SCAN+rVV10's error is 32%, which would miss. The 31 on bare oxides and graphite were 18% off, which passes (rev-vdW-DF2 was 29% off, and misses). The 20 prefactors of desorption were 1.5 decades off, mostly too high, which only just passes, but is no better than guessing one value for all. The 16 free-energy barriers to a first reaction on metals were 26% off, mostly too low, which misses (rev-vdW-DF2 was 26% off, mostly too low, and misses). The 14 free-energy barriers to a layer's decomposition on metals were 51% off, mostly too high, which misses, and is no better than guessing one value for all (rev-vdW-DF2 was 50% off, and misses). The worst was four times too high, in a perfect layer that left its fragments no free site, and 3 more layers gave no value. The 10 chances that a precursor reacts at a collision were 4.2 decades off, too high in 8, which misses, and is no better than guessing one value for all (rev-vdW-DF2 was 4.0 decades off, too high in 8, and misses). About half of those references are our estimates from the dose that saturates a face, whereas the calculation is for its best site. The 12 chances that H₂ or CH₄ reacts at a collision with a metal were 1.6 decades off, too high in 12, which passes (rev-vdW-DF2 was 1.0 decades off, too high in 10, and passes). The 43 full layers' densities were 27% off, which misses. On metals the outcome was right for 42 of 43 molecules that react on heating, and 18 of 27 that leave whole, which misses. Another 5 of its slowest cases hadn't ended. No rate was checked for a precursor of Mo, Ru or Hf, on a native oxide, or for any precursor on a layer. The SiO₂ slab isn't in its lowest form. The values here count from the slab as it was prepared, unless they say otherwise.", "definitions": "Energies are electronic ones, in eV, with no zero-point term. A binding energy, a top and a reaction energy count from the surface and the molecule apart, and are negative where they lie lower. A reaction's top is its highest saddle, or what stands in for one, and its products may lie higher still. Its barrier is that top above the whole molecule's bound state, as it's given. No barrier was searched between that state and the gas or a path's start, so the desorption barrier is taken as the binding's size. A reaction's values are those of the site where its path was followed, and its product may lie lower at another. A table of the fastest reaction's rates takes each method's own fastest at each temperature. A star marks what is bound to the surface, and ·H a molecule or ligand that has taken up a hydrogen.", "rates": {"about": "Rates are by transition-state theory, from each named method's energies on r²SCAN+rVV10's structures, with a value for each temperature. The spread is the range of the methods' logarithms. rev-vdW-DF2 and optB88-vdW are close kin, so their agreement shows little. Gases are ideal, with their translation, rigid rotation, symmetry number and spin. Calculated vibrations are r²SCAN+rVV10's harmonic ones, of the whole molecule and of the surface's light atoms that it engages. A small imaginary one counts as real, and any under 50 cm⁻¹ is raised to that. Estimated vibrations come from a rule of ours, which turns a gas's rigid motions into soft vibrations and is fitted to calculated ones, so their prefactors are only typical ones. On 919 calculated states, most of them outside that fit, it misses the free energy's thermal part by 12% on average (about 13-fold in a rate at 280 °C), and by far more with bulky ligands, so it's shifted to match a like calculated state where there is one. Every site is taken to cover 0.2 nm², to match the calculated one, to ignore its neighbours and to trap each molecule that strikes it while it's empty. Desorption follows from that by detailed balance. “At once” marks a constant over kT/h, about 10¹³ s⁻¹, where this theory fails and no spread is given. A reaction's rate is how fast an unreacted site is converted for good, if that were its only reaction. A product can fall back until its by-product leaves, or until a further step uses it up, which is assumed to take a second. Only the time that a site spends unreacted is counted, so a rate can exceed that step's. A reaction with no barrier, whose product lies below the bound molecule, is taken straight from the gas, with no wait as that molecule, so its rate is an upper limit. The rate includes the wait for a molecule, so it can't exceed the collisions, and methods that all reach that limit may still differ on the barrier. Tunnelling, other conformers and a weakly bound molecule's free gliding are left out, so the spread isn't the whole error. These are single steps on an ideal face, and not rates of growth.", "celsius": [150, 250, 350], "pressures_Pa": {"precursor": 10}}, "surfaces": {"oxidised W": {"is": "amorphous WO₃ with 4.1 OH per nm² (a model of tungsten's native oxide)", "note": "This is one patch of 1.5 nm² of one glass, whose sites differ from each other and from other patches'. All of its W is W(VI), where a real native oxide has lower oxides and the metal beneath it, which can take or give electrons.", "slab's_band_edges_from_the_vacuum_eV": {"r²SCAN+rVV10": {"highest_filled": -8.19, "lowest_empty": -5.36}, "HSE06-D3(BJ)": {"highest_filled": -8.97, "lowest_empty": -5.14}}}, "SiO₂": {"is": "amorphous SiO₂ with 4.1 OH per nm²", "note": "This is one patch of 1.5 nm² of one glass, whose sites differ from each other and from other patches'. It has strained small rings, and hollows about 5 Å deep.", "slab's_band_edges_from_the_vacuum_eV": {"r²SCAN+rVV10": {"highest_filled": -8.15, "lowest_empty": -1.93}, "HSE06-D3(BJ)": {"highest_filled": -9.09, "lowest_empty": -1.75}}}}, "precursor_on_the_clean_surfaces": {"oxidised W": {"cell": "1.46 nm², 105 atoms before the gas, 1×1 k-points and 540 eV", "doubts": ["Some of these results are doubtful; see the notes after them."], "whole_molecule": {"held_by": "1 bond between its Hf and the face's O and 1 bond between its N and the face's W", "shortest_distances_Å": {"its Hf to the face's O": 2.2, "its N to the face's W": 2.16}, "its_most_stretched_bond": "Hf–N, by 14%", "bader_charge_of_the_bound_molecule_e": 0.36, "binding_energy_eV": {"r²SCAN+rVV10": -1.91, "rev-vdW-DF2": -1.57, "optB88-vdW": -2.05, "HSE06-D3(BJ)": -1.82, "spread": "0.48 eV (25%)"}, "vibrations": "calculated", "desorption": {"log10_prefactor_per_second_at_250_C": 22.0, "log10_rate_constant_per_second": {"r²SCAN+rVV10": [1.1, 5.1, 7.8], "rev-vdW-DF2": [5.2, 8.4, 10.6], "optB88-vdW": [-0.6, 3.8, 6.7], "HSE06-D3(BJ)": [2.2, 6.0, 8.5], "spread": [5.8, 4.6, 3.9]}}}, "fastest_reaction_by_r²SCAN+rVV10_at_250_C": {"equation": "O–H* + Hf(NEtMe)₄ → O–Hf(NEtMe)₃* + HNEtMe", "doubts": ["Some of these results are doubtful; see the notes after them."], "sort": "exchange of its NEtMe with the face's O–H", "reaction_energy_with_the_by_product_in_the_gas_eV": {"r²SCAN+rVV10": -1.58, "rev-vdW-DF2": -1.45, "optB88-vdW": -1.69, "HSE06-D3(BJ)": -1.83, "spread": "0.38 eV (24%)"}, "the_same_with_the_product_settled_to_a_lower_form_which_the_rates_do_not_use_eV": {"r²SCAN+rVV10": -2.12, "rev-vdW-DF2": -1.91, "optB88-vdW": -2.2, "HSE06-D3(BJ)": -2.23, "spread": "0.32 eV (15%)"}, "desorption_barrier_of_the_by_product_eV": {"r²SCAN+rVV10": 0.99, "rev-vdW-DF2": 0.84, "optB88-vdW": 1.03, "HSE06-D3(BJ)": 0.89, "spread": "0.19 eV (19%)"}, "vibrations": "calculated", "notes_on_the_results": {"doubts": ["No barrier was found on the path to its product, so its rate is an upper limit."]}}, "log10_rate_of_the_fastest_reaction_per_site_per_second": {"r²SCAN+rVV10": [4.1, 4.1, 4.0], "rev-vdW-DF2": [4.1, 4.1, 4.0], "optB88-vdW": [4.1, 4.1, 4.0], "HSE06-D3(BJ)": [4.1, 4.1, 4.0], "spread": [0.0, 0.0, 0.0]}, "other_reactions": [{"equation": "Hf(NEtMe)₄ → Hf(NEtMe)₃* + NEtMe*", "doubts": ["Some of these results are doubtful; see the notes after them."], "r²SCAN+rVV10": {"top_eV": -1.59, "reaction_energy_eV": -2.31}, "notes_on_the_results": {"doubts": ["Its top is a constrained structure, and no saddle.", "At 250 °C its product mostly falls back.", "On its path the molecule comes near its periodic image, so the values include that contact.", "Its reaction energy is that of a lower form of the product, to which no way was calculated."]}}], "notes_on_the_results": {"doubts": ["D3's coefficients for W switch near these structures, by a step of about 0.13 eV for each such atom, so HSE06-D3(BJ)'s values are less sure."]}}, "SiO₂": {"cell": "1.45 nm², 101 atoms before the gas, 1×1 k-points and 540 eV", "whole_molecule": {"held_by": "1 bond between its N and the face's Si, 1 bond between its Hf and the face's O and 1 hydrogen bond between its N and the face's H", "shortest_distances_Å": {"its N to the face's Si": 1.88, "its Hf to the face's O": 2.26, "its N to the face's H": 1.71}, "its_most_stretched_bond": "Hf–N, by 10%", "bader_charge_of_the_bound_molecule_e": 0.15, "binding_energy_eV": {"r²SCAN+rVV10": -1.71, "rev-vdW-DF2": -1.52, "optB88-vdW": -1.96, "HSE06-D3(BJ)": -1.72, "ωB97M-V": -1.78, "spread": "0.44 eV (26%)"}, "vibrations": "calculated", "desorption": {"log10_prefactor_per_second_at_250_C": 22.7, "log10_rate_constant_per_second": {"r²SCAN+rVV10": [4.2, 7.7, 10.1], "rev-vdW-DF2": [6.4, 9.5, 11.6], "optB88-vdW": [1.2, 5.3, 8.1], "HSE06-D3(BJ)": [4.0, 7.6, 10.0], "ωB97M-V": [3.2, 7.0, 9.5], "spread": [5.2, 4.2, 3.5]}}}, "fastest_reaction_by_r²SCAN+rVV10_at_250_C": {"equation": "O–H* + Hf(NEtMe)₄ → O–Hf(NEtMe)₃* + HNEtMe, with further changes of bonds", "doubts": ["Some of these results are doubtful; see the notes after them."], "sort": "exchange of its NEtMe with the face's O–H", "reaction_energy_with_the_by_product_in_the_gas_eV": {"r²SCAN+rVV10": -2.05, "rev-vdW-DF2": -2.0, "optB88-vdW": -2.23, "HSE06-D3(BJ)": -2.17, "ωB97M-V": -2.01, "spread": "0.23 eV (11%)"}, "desorption_barrier_of_the_by_product_eV": {"r²SCAN+rVV10": 1.4, "rev-vdW-DF2": 1.27, "optB88-vdW": 1.49, "HSE06-D3(BJ)": 1.35, "ωB97M-V": 1.51, "spread": "0.24 eV (17%)"}, "vibrations": "calculated", "notes_on_the_results": {"doubts": ["No barrier was found on the path to its product, so its rate is an upper limit.", "Bonds other than its own changed too, and the energies include that."]}}, "log10_rate_of_the_fastest_reaction_per_site_per_second": {"r²SCAN+rVV10": [4.1, 4.1, 4.0], "rev-vdW-DF2": [4.1, 4.1, 4.0], "optB88-vdW": [4.1, 4.1, 4.0], "HSE06-D3(BJ)": [4.1, 4.1, 4.0], "ωB97M-V": [4.1, 4.1, 4.0], "spread": [0.0, 0.0, 0.0]}}}, "comparison": {"about": "These are calculated steps on ideal slabs, and no forecast of whether or where a film grows, even where the methods agree. A rule that we built on such steps called 22 of 50 published cases of selective deposition rightly (44%), where always saying “no selectivity” gets 25. What follows comes from the same states as the rates above. The precursor's uptake is how often an empty site gains it for at least a second. Where the bound molecule stays that long, every collision is assumed to count, less any that a calculated saddle before that state turns back. Otherwise it's the collisions times the chance of its likeliest reaction that leaves its central atom there. It has a range where a product can fall back or carry that atom off, or where the whole molecule, if it ignored its neighbours, would fill most sites but leaves within a second, as the further step that uses that state up takes a second or no time. Where r²SCAN+rVV10 has a by-product leave within that second, its calculated exit is the further step, and gives no range.", "log10_of_the_precursor's_uptake_on_oxidised W_over_that_on_SiO₂": {"r²SCAN+rVV10": [0.0, 0.0, 0.0], "rev-vdW-DF2": [0.0, 0.0, 0.0], "optB88-vdW": [0.0, 0.0, 0.0], "HSE06-D3(BJ)": [0.0, 0.0, 0.0], "spread": [0.0, 0.0, 0.0]}, "at_250_C": "By r²SCAN+rVV10, on oxidised W the precursor is taken up by reacting (O–H* + Hf(NEtMe)₄ → O–Hf(NEtMe)₃* + HNEtMe), at about 10^4 s⁻¹. On oxidised W DFT didn't search for a barrier on the way to that path's start, so the rate may be too high. On SiO₂ the precursor is taken up by reacting (O–H* + Hf(NEtMe)₄ → O–Hf(NEtMe)₃* + HNEtMe, with further changes of bonds), at about 10^4 s⁻¹. On SiO₂ DFT didn't search for a barrier on the way to that path's start, so the rate may be too high. Its calculated uptake is within tenfold on the two by all 4 methods. It's over 1 s⁻¹ on both by all 4 methods."}, "run_times": {"about": "Measured hours of all the calculations that this pair draws on, most of which other records share. A card is a GPU.", "programs": ["dft", "dft", "PET-MAD-S 1.6.0", "dft-python", "simple-dftd3 1.7"], "r²SCAN+rVV10": {"core_hours": 381.88}, "rev-vdW-DF2": {"core_hours": 10.74}, "optB88-vdW": {"core_hours": 11.12}, "HSE06-D3(BJ)": {"core_hours": 28.35, "card_hours": 0.03}, "ωB97M-V": {"core_hours": 5.09, "card_hours": 0.04}, "searches, and other runs": {"core_hours": 192.62, "card_hours": 0.14}}}